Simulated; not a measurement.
{"material": "Pm-3n Mo₃Ge(110) on R3m NiS(02-21)", "family": "joints between two conductors", "design": {"substrate": "NiS", "film": "Mo3Ge", "fit": 1}, "method": "One abrupt interface between two stoichiometric slabs in vacuum, at 0 K, with the film strained to the substrate. Indices are on the axes of each space group's standard setting. Each crystal was relaxed beforehand in r²SCAN+rVV10 in VASP. The learned potential PET-MAD ranked its faces and endings, and with D3 chose the arrangement, and but for magnetic metals and some other magnets set the film's thinning and inner displacements and each slab's far face, which DFT holds as they are. r²SCAN+rVV10 in our DFT code (PAW, 480 eV, dipole correction) relaxed up to 6 Å on each side of the interface, and the same atoms of each slab alone, for up to three pairs of endings. The values are those of the pair with the highest work of separation less the cost of its two cuts, which is the potential's less what the bare slabs gain in DFT.", "check_against_measurements": {"summary": "The works were compared with published values for 30 pairs. The 6 pairs of solid elements, whose values rest on estimated surface energies, were 0.27 J/m² off (root mean square), but the 24 of a metal on a carbide, nitride or boride, mostly measured as liquid drops and then raised by 28% (the median by which the solid metals' calculated surface energies exceed their liquids' measured surface tensions), were 1.3 J/m² too high on average, and their differences hardly beat predicting none (1.15 against 1.26 J/m²). The work functions of 41 faces, nearly all of elements, were 0.31 eV off, and 0.11 eV too low on average. Works between other compounds, and the distance, are unchecked. About a fifth of the library was added after this comparison: most of its magnets, ordered alloys and semimetals, every crystal of over 24 atoms, and those with Pr, Nd or a noble gas.", "properties": {"work of separation": {"bar": "missed, with an error in a change of 1.18 J/m², against a bar of 0.45 and 1.44 for predicting no change", "least_change_taken_as_resolved": "1.45 J/m²"}, "contact potential": {"bar": "missed, with an error in a change of 0.41 eV, against a bar of 0.30 and 0.82 for predicting no change", "least_change_taken_as_resolved": "0.45 eV"}}}, "warnings": ["Nothing tests how far the two crystals would react in time, or whether this interface could be grown. Other faces, endings or oxygen contents can give very different values."], "caution": "Some of these results are doubtful; see the notes after them.", "substrate": {"formula": "NiS", "space_group": "R3m", "lattice_lengths_A": [9.471, 9.471, 3.118], "face": "(02-21)", "cells_in_the_ending": 1, "outer_planes_before_relaxing": "Ni, S₂ at 0.9 Å, Ni₂ at 1.2 Å, S at 1.7 Å", "on_the_relaxed_bare_face": "each element's outermost atom lies at a depth of 0.0 Å for S and 0.6 Å for Ni", "bare_work_function_eV": 5.38}, "film": {"formula": "Mo3Ge", "space_group": "Pm-3n", "lattice_lengths_A": [4.932, 4.932, 4.932], "face": "(110)", "cells_in_the_ending": 1, "outer_planes_before_relaxing": "Mo₂, Mo₂ at 0.9 Å, Mo₂ at 1.7 Å, Ge₂ at 2.6 Å", "on_the_relaxed_bare_face": "each element's outermost atom lies at a depth of 0.0 Å for Mo and 2.6 Å for Ge", "note": "The lattice lengths are the unstrained crystal's, and the bare levels the strained film's.", "bare_work_function_eV": 4.26}, "fit": "2 cells of Mo₃Ge(110) on 2 of NiS(02-21), with [1-10] along [01-1-4], in 65.1 Å² and 124 atoms; the film is strained by −1.5% and −4.0% in the plane and +2.0% along its normal", "values": {"work_of_separation_J_per_m2": 3.94, "shortest_distance_across_A": 2.28, "contact_potential_eV": -1.12}, "standard_errors": {}, "definitions": {"work_of_separation_J_per_m2": "The energy to part the interface into two relaxed slabs, with the film still strained.", "shortest_distance_across_A": "The shortest distance between an atom of the substrate and one of the film.", "contact_potential_eV": "The film's work function less the substrate's, on the bare faces that join."}, "search": ["the learned potential PET-MAD, with D3's dispersion, relaxed 32 placings of 3 pairs of endings, and has a work of separation of 4.23 J/m² for this one", "NiS ends, before relaxing and in one cell of its face, in Ni, S₂ at 0.9 Å, Ni₂ at 1.2 Å, S at 1.7 Å", "Mo₃Ge ends, before relaxing and in one cell of its face, in Mo₂, Mo₂ at 0.9 Å, Mo₂ at 1.7 Å, Ge₂ at 2.6 Å"], "other_endings": ["in the same DFT with Mo₃Ge ending in Ge, Mo₂ at 0.9 Å, Mo₂ at 1.7 Å, Mo₂ at 2.6 Å (the cut goes through a plane of Ge₂, and leaves it partly filled, with Ge), which ranks 1.51 J/m² behind: contact potential −0.79 eV and work of separation 2.44 J/m², with a bare work function of 4.59 eV for Mo₃Ge and Ge–Ni nearest across (its joined cell's furthest atom, of Ni, moved 1.44 Å; less sure, for a rearranged joined cell and the start of a reaction or of mixing)"], "bonding": "shortest distance across 2.28 Å (Mo–S, the film's atom first); contacts within 1.17 times their covalent radii and 0.7 Å of both atoms' shortest: Mo–S 16.9 per nm² at 2.28–2.92 Å, Mo–Ni 32.3 per nm² at 2.59–3.03 Å", "structure": {"cell_A": [[4.033, 5.561, 0.0], [-7.667, 5.561, 0.0], [0.0, 0.0, 40.32]], "symbols": "S Ni Ni S S Ni S Ni Ni S S Ni S Ni Ni S S Ni S Ni Ni S S Ni S Ni Ni S S Ni S Ni Ni S S Ni S Ni Ni S S Ni S Ni Ni S S Ni S Ni Ni S S Ni S Ni Ni S S Ni Ge Ge Mo Mo Mo Mo Mo Mo Ge Ge Mo Mo Mo Mo Mo Mo Ge Ge Mo Mo Mo Mo Mo Mo Ge Ge Mo Mo Mo Mo Mo Mo Ge Ge Mo Mo Mo Mo Mo Mo Ge Ge Mo Mo Mo Mo Mo Mo Ge Ge Mo Mo Mo Mo Mo Mo Ge Ge Mo Mo Mo Mo Mo Mo", "substrate_atoms": 60, "positions_from_the_learned_potential_A": [[-6.0, 7.85, 7.45], [-0.29, 1.72, 8.07], [-5.94, 5.82, 8.08], [-1.13, 3.74, 8.01], [-3.76, 5.65, 8.0], [-5.03, 9.19, 8.9], [0.63, 0.87, 9.87], [-3.25, 5.75, 10.22], [-1.19, 4.26, 10.22], [-4.1, 7.8, 10.56], [1.03, 4.09, 10.56], [-6.14, 7.67, 11.48], [-4.07, 10.51, 12.21], [1.54, 4.25, 12.74], [-4.11, 8.35, 12.74], [-5.17, 6.29, 13.04], [-0.08, 2.6, 13.04], [0.46, 0.65, 14.01], [-5.12, 9.03, 14.75], [0.46, 2.87, 15.12], [-5.14, 6.87, 15.17], [-0.35, 4.87, 15.44], [-3.02, 6.68, 15.56], [3.46, 4.8, 16.37], [1.3, 1.84, 17.85], [-2.71, 6.84, 17.73], [-0.21, 5.87, 17.33], [-3.52, 8.9, 18.01], [1.69, 5.05, 17.69], [0.45, 3.56, 18.9], [-0.15, 7.85, 7.45], [-2.11, 7.28, 8.07], [-0.09, 5.82, 8.08], [-2.95, 9.3, 8.01], [2.09, 5.65, 8.0], [-3.21, 3.63, 8.9], [-1.19, 6.43, 9.87], [2.6, 5.75, 10.22], [-3.01, 9.82, 10.22], [-2.28, 2.24, 10.56], [-4.82, 4.09, 10.56], [-0.29, 7.67, 11.48], [-2.26, 4.95, 12.21], [-4.31, 4.25, 12.74], [-2.29, 2.78, 12.74], [0.68, 6.29, 13.04], [-1.9, 8.16, 13.04], [-1.36, 6.2, 13.94], [-3.33, 3.47, 14.76], [-1.38, 8.39, 15.23], [0.77, 6.85, 15.12], [-6.14, 4.94, 15.72], [-1.08, 1.3, 15.66], [-2.32, 4.74, 16.29], [-0.81, 7.93, 17.44], [-0.86, 1.42, 17.98], [-6.41, 5.24, 18.17], [-1.78, 3.48, 18.17], [-4.16, 5.47, 18.73], [0.72, 7.58, 18.93], [0.41, 3.3, 32.87], [0.54, 7.51, 32.87], [-1.94, 4.1, 32.09], [-1.15, 1.15, 32.09], [0.47, 5.41, 31.15], [-1.45, 6.8, 31.14], [-2.98, 2.66, 30.32], [-0.11, 2.59, 30.32], [2.44, 6.11, 29.42], [-1.5, 4.71, 29.42], [0.01, 6.79, 28.56], [0.93, 4.02, 28.56], [-1.55, 2.63, 27.67], [-3.47, 4.02, 27.67], [-0.99, 5.41, 26.78], [1.93, 5.4, 26.78], [0.42, 3.32, 25.89], [0.52, 7.49, 25.89], [-2.01, 4.01, 25.01], [-1.09, 1.24, 25.02], [0.47, 5.41, 24.13], [-1.45, 6.8, 24.12], [-3.01, 2.62, 23.22], [-0.08, 2.64, 23.24], [2.45, 6.13, 22.42], [-1.48, 4.75, 22.36], [0.03, 6.76, 21.38], [0.94, 4.04, 21.46], [-1.5, 2.67, 20.66], [-3.47, 4.04, 20.67], [-1.3, 5.4, 19.64], [2.08, 5.52, 19.87], [-3.43, 6.08, 32.87], [-3.3, 10.29, 32.87], [-5.77, 6.88, 32.09], [-4.98, 3.93, 32.09], [-3.36, 8.19, 31.15], [2.39, 4.02, 31.14], [-6.82, 5.44, 30.32], [-3.95, 5.37, 30.32], [-1.39, 8.89, 29.42], [-5.33, 7.49, 29.42], [-3.82, 9.57, 28.56], [-2.91, 6.8, 28.56], [-5.38, 5.41, 27.67], [0.37, 1.24, 27.67], [-4.83, 8.19, 26.78], [-1.9, 8.18, 26.78], [-3.42, 6.1, 25.89], [-3.32, 10.27, 25.89], [-5.84, 6.79, 25.02], [-4.92, 4.02, 25.01], [-3.37, 8.19, 24.12], [2.38, 4.02, 24.13], [-6.85, 5.41, 23.24], [-3.91, 5.4, 23.24], [-1.41, 8.83, 22.37], [-5.32, 7.51, 22.38], [-3.85, 9.58, 21.44], [-2.89, 6.84, 21.43], [-5.43, 5.39, 20.77], [0.38, 1.26, 20.57], [-4.8, 7.94, 19.7], [-1.81, 8.38, 19.65]], "relaxed_positions_A": [[-6.0, 7.85, 7.45], [-0.29, 1.72, 8.07], [-5.94, 5.82, 8.08], [-1.13, 3.74, 8.01], [-3.76, 5.65, 8.0], [-5.03, 9.19, 8.9], [0.63, 0.87, 9.87], [-3.25, 5.75, 10.22], [-1.19, 4.26, 10.22], [-4.1, 7.8, 10.56], [1.03, 4.09, 10.56], [-6.14, 7.67, 11.48], [-4.07, 10.51, 12.21], [1.54, 4.25, 12.74], [-4.11, 8.35, 12.74], [-5.17, 6.29, 13.04], [-0.08, 2.6, 13.04], [0.45, 0.63, 14.01], [-5.14, 9.0, 14.8], [0.44, 2.83, 15.15], [-5.17, 6.84, 15.19], [-0.44, 4.83, 15.43], [-3.04, 6.61, 15.57], [3.4, 4.77, 16.45], [1.35, 1.75, 17.93], [-2.67, 6.8, 17.76], [-0.23, 5.89, 17.3], [-3.53, 8.85, 18.01], [1.56, 4.86, 17.69], [0.49, 3.44, 18.98], [-0.15, 7.85, 7.45], [-2.11, 7.28, 8.07], [-0.09, 5.82, 8.08], [-2.95, 9.3, 8.01], [2.09, 5.65, 8.0], [-3.21, 3.63, 8.9], [-1.19, 6.43, 9.87], [2.6, 5.75, 10.22], [-3.01, 9.82, 10.22], [-2.28, 2.24, 10.56], [-4.82, 4.09, 10.56], [-0.29, 7.67, 11.48], [-2.26, 4.95, 12.21], [-4.31, 4.25, 12.74], [-2.29, 2.78, 12.74], [0.68, 6.29, 13.04], [-1.9, 8.16, 13.04], [-1.39, 6.19, 13.93], [-3.35, 3.46, 14.83], [-1.39, 8.38, 15.26], [0.74, 6.85, 15.13], [-6.23, 4.9, 15.69], [-1.12, 1.24, 15.68], [-2.39, 4.68, 16.43], [-0.8, 7.91, 17.49], [-0.8, 1.41, 18.01], [-6.42, 5.18, 18.19], [-1.75, 3.38, 18.27], [-4.14, 5.39, 18.7], [0.73, 7.5, 18.96], [0.45, 3.26, 32.98], [0.58, 7.47, 32.98], [-1.89, 4.06, 32.19], [-1.11, 1.12, 32.19], [0.52, 5.37, 31.25], [-1.4, 6.76, 31.25], [-2.94, 2.63, 30.43], [-0.07, 2.55, 30.43], [2.49, 6.07, 29.53], [-1.46, 4.67, 29.53], [0.06, 6.76, 28.66], [0.97, 3.98, 28.66], [-1.5, 2.59, 27.77], [-3.42, 3.98, 27.77], [-0.95, 5.37, 26.88], [1.97, 5.37, 26.88], [0.46, 3.29, 26.0], [0.56, 7.46, 26.0], [-1.96, 3.98, 25.09], [-1.05, 1.2, 25.1], [0.51, 5.37, 24.22], [-1.4, 6.76, 24.2], [-2.97, 2.58, 23.31], [-0.03, 2.61, 23.32], [2.49, 6.08, 22.45], [-1.44, 4.69, 22.39], [0.08, 6.73, 21.44], [0.99, 4.0, 21.5], [-1.48, 2.61, 20.68], [-3.43, 4.01, 20.72], [-1.16, 5.42, 19.67], [2.11, 5.42, 19.83], [-3.38, 6.04, 32.98], [-3.25, 10.25, 32.98], [-5.73, 6.84, 32.19], [-4.94, 3.9, 32.19], [-3.32, 8.15, 31.25], [2.43, 3.98, 31.25], [-6.77, 5.41, 30.43], [-3.9, 5.33, 30.43], [-1.35, 8.85, 29.53], [-5.29, 7.45, 29.53], [-3.78, 9.54, 28.66], [-2.86, 6.76, 28.66], [-5.34, 5.37, 27.77], [0.41, 1.2, 27.77], [-4.78, 8.15, 26.88], [-1.86, 8.15, 26.88], [-3.37, 6.07, 26.0], [-3.27, 10.24, 26.0], [-5.79, 6.76, 25.1], [-4.88, 3.98, 25.09], [-3.32, 8.15, 24.22], [2.43, 3.98, 24.23], [-6.82, 5.35, 23.34], [-3.85, 5.38, 23.34], [-1.35, 8.82, 22.42], [-5.29, 7.45, 22.44], [-3.81, 9.53, 21.53], [-2.83, 6.81, 21.51], [-5.37, 5.36, 20.77], [0.42, 1.2, 20.64], [-4.73, 7.96, 19.76], [-1.83, 8.31, 19.71]], "largest_force_eV_per_A": 0.074}, "notes_on_the_results": {"warnings": ["The joined cell has rearranged, moving an atom of Ni in NiS by 1.8 Å, and another search could end elsewhere.", "The crystals have begun to react or mix, and the values include that. These atoms have lost at least half of their shortest bonds to their own crystal, and are bonded to the other: 1 S of NiS (from Ni to Mo)."]}, "run_times": ["structure search with the learned potential PET-MAD and D3 (124 atoms): 314 s on 16 vCPUs (AMD EPYC).", "r²SCAN+rVV10 relaxation of a slab in our DFT code, 5 runs (60 to 124 atoms): 89 to 407 s each on 16 vCPUs (Intel Xeon).", "r²SCAN+rVV10 single point of a slab in our DFT code, 5 runs (60 to 124 atoms): 99 to 582 s each on 16 vCPUs (Intel Xeon)."]}